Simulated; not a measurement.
{"formula": "Zr(O2)(SO4)", "space_group": "Pnma", "property": "electric field gradients and quadrupole couplings", "method": {"name": "r²SCAN", "program": "dft", "known_error": "In our tests on 74 crystals, 83 quadrupole couplings of various elements lay typically 10% from the measured ones, and within 25% four times in five, though small ones can be far off."}, "notes": ["The gradients are for atoms at rest. Vzz is the tensor's principal value of largest size. A coupling is the size of eQVzz/h, for the isotope's tabulated quadrupole moment Q (Stone, IAEA, INDC(NDS)-0833, 2021). A site's number counts its element's sites in the structure's order.", "The remaining notes are on the crystal's structure and ground state.", "The gap in r²SCAN is typically 20 to 30% too narrow, by our tests."], "values": {"sites": {"Zr": {"Vzz_1e21_V_per_m2": 2.38, "asymmetry": 0.39, "isotope": "91Zr", "quadrupole_coupling_size_MHz": 10.1, "highest_NQR_line_MHz": 2.96}, "S": {"Vzz_1e21_V_per_m2": 0.4, "asymmetry": 0.74, "isotope": "33S", "quadrupole_coupling_size_MHz": 0.678, "highest_NQR_line_MHz": 0.369}, "O1": {"Vzz_1e21_V_per_m2": 14.7, "asymmetry": 0.09, "Vzz_axis": "towards a neighbouring S", "isotope": "17O", "quadrupole_coupling_size_MHz": 9.11, "highest_NQR_line_MHz": 2.73}, "O2": {"Vzz_1e21_V_per_m2": 14.7, "asymmetry": 0.08, "Vzz_axis": "towards a neighbouring S", "isotope": "17O", "quadrupole_coupling_size_MHz": 9.13, "highest_NQR_line_MHz": 2.73}, "O3": {"Vzz_1e21_V_per_m2": 29.0, "asymmetry": 0.53, "Vzz_axis": "towards a neighbouring O", "isotope": "17O", "quadrupole_coupling_size_MHz": 17.9, "highest_NQR_line_MHz": 5.13}, "O4": {"Vzz_1e21_V_per_m2": 14.4, "asymmetry": 0.07, "Vzz_axis": "towards a neighbouring S", "isotope": "17O", "quadrupole_coupling_size_MHz": 8.93, "highest_NQR_line_MHz": 2.68}}}, "structure": {"cell": {"a": 11.405, "b": 5.681, "c": 6.858}, "sites": [["Zr", "4c", 0.0705, 0.25, 0.1661], ["S", "4c", 0.3557, 0.25, 0.9544], ["O", "4c", 0.2525, 0.25, 0.0811], ["O", "4c", 0.4622, 0.25, 0.0749], ["O", "8d", 0.053, 0.0005, 0.9356], ["O", "8d", 0.1469, 0.5387, 0.331]], "relaxed_in": "r²SCAN", "starting_structure": "a calculated one from the Alexandria database"}, "ground_state": {"method": "r²SCAN", "program": "dft", "energy_above_hull_meV_per_atom": 91, "magnetic_order": "none"}, "notes_on_the_results": {"notes": ["By Löwdin's projections, O1's p orbital along the axis of Vzz holds 1.44 electrons, and the two across it 1.79 each on average; O2's p orbital along the axis of Vzz holds 1.45 electrons, and the two across it 1.79 each on average; O3's p orbital along the axis of Vzz holds 1.03 electrons, and the two across it 1.77 each on average. These counts move charge from anions to cations, so they compare only between sites with like neighbours, and to about 0.03 electron. In our tests such counts followed large changes of a gradient, but not always those of about 10%."]}, "run_times": {"this_property": ["r²SCAN single point with electric field gradients (32 atoms, 100 k-points): 10 s on 16 vCPUs (AMD EPYC).", "r²SCAN single point (32 atoms, 100 k-points): 16 s on 16 vCPUs (AMD EPYC).", "Together these used 6.9 vCPU-minutes."]}}